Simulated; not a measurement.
{"formula": "BaAg2Ge2", "space_group": "I4/mmm", "property": "orbital make-up of the electronic states", "method": {"name": "r²SCAN, with Löwdin's projections of the states", "program": "our DFT code", "known_error": "In our tests on 61 crystals, our DFT code and VASP agreed within 0.05 eV on a centre and 1 point on a share nine times in ten, but another choice of orbitals often changes a share by 10 to 60% of itself, and typically moves a centre by 0.1 eV, or by 0.3 for an early metal's d and 0.7 for a metal's p."}, "notes": ["Our DFT code projects the states on free atoms' orbitals, made orthogonal by Löwdin's method, and our own script averages over energy, so counts and shares are approximate.", "A shell's centre is the mean energy of the middle 80% of its filled states, over all its element's atoms, and its marks are the means around their 10% and 90% points. Its count includes its share of the bonds, so a formally empty shell has one too.", "Energies are from the Fermi level, and states are counted down to −12 eV, or −17 for Ba 5p, Ge 4s and Ge 4p. A shell may have gaps between its marks, so its centre is a mean and needn't be a level. Weight in a distant band can pull a mark far out, and the centre too.", "Densities of states are of both spins, and are converged to about 5%, except beside narrow peaks and in dips. Those at the Fermi level are averaged over about 0.1 eV, so beside a steep edge they take in its tail.", "The rest of the states lies in shells that aren't named, such as most elements' outer s, or in no orbital, as between the atoms. Most metals' empty p shells aren't projected on, so their neighbours' counts and shares take in part of that weight.", "The empty d shell of Ba is projected on for the shares, and not for the counts.", "The d shell of Ba is wide enough to take in part of the neighbours' states, so its weight at the Fermi level can be too high.", "These states are calculated without spin–orbit coupling, which would split Ba 5p."], "values": {"filled_shells": {"Ba 5p": {"electrons_per_atom": 6.0, "centre_eV": -13.31, "lower_mark_eV": -13.5, "upper_mark_eV": -12.4}, "Ag 4d": {"electrons_per_atom": 9.8, "centre_eV": -4.86, "lower_mark_eV": -5.5, "upper_mark_eV": -3.9}, "Ge 4s": {"electrons_per_atom": 1.6, "centre_eV": -8.34, "lower_mark_eV": -9.9, "upper_mark_eV": -2.9}, "Ge 4p": {"electrons_per_atom": 3.4, "centre_eV": -2.41, "lower_mark_eV": -6.3, "upper_mark_eV": -0.5}}, "states_at_the_fermi_level_per_eV_per_atom": 0.35, "mean_states_per_eV_per_atom_in_ranges_from_the_fermi_level": {"−1.5 to 0 eV": 0.53, "−0.3 to 0 eV": 0.36, "0 to 0.3 eV": 0.34, "0 to 1.5 eV": 0.25}, "shares_at_the_fermi_level_percent": {"Ge 4p": 58, "Ba 5d": 20, "Ag 4d": 9, "Ge 4s": 4, "the rest": 9}, "states_at_the_fermi_level_per_eV_per_atom_of_its_element": {"Ba 5d": 0.34, "Ag 4d": 0.074, "Ge 4s": 0.038, "Ge 4p": 0.51}}, "structure": {"cell": {"a": 4.63, "c": 10.727}, "sites": [["Ba", "2a", 0, 0, 0], ["Ag", "4d", 0, 0.5, 0.25], ["Ge", "4e", 0, 0, 0.3831]], "relaxed_in": "r²SCAN", "starting_structure": "a measured one from the Crystallography Open Database"}, "ground_state": {"method": "r²SCAN", "program": "our DFT code", "energy_above_hull_meV_per_atom": 17, "magnetic_order": "none"}, "notes_on_the_results": {"notes": ["Within 1.5 eV of the Fermi level the density of states, per eV and atom and averaged over about 0.1 eV, is highest (0.80) at −1.00 eV. It stays above half of that from −1.43 to −0.38 eV. Within 1.5 eV of the Fermi level it is lowest (0.16) at +1.30 eV."]}, "run_times": {"this_property": ["Our DFT code, r²SCAN single point with density of states, 2 runs (5 atoms, 8×8×8 k-mesh, 16×16×16 k-mesh for the density of states): 17 to 18 s each on 4 vCPUs (AMD EPYC).", "Of these, the runs added for the analysis of the shells (methods run: r²SCAN) used 68 vCPU-seconds.", "Of these, the runs added for the analysis of the Fermi level (methods run: r²SCAN) used 72 vCPU-seconds.", "A calculation may also rest on runs that weren't added for it."]}}